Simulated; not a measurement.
{"formula": "Hg2SiTe4", "space_group": "I-4", "property": "relaxed structure and formation energy", "method": {"name": "r²SCAN+rVV10", "program": "dft", "known_error": "On compounds with a large volume per atom in our tests, it missed measured formation enthalpies by 0.06 eV per atom and volumes by 1.7% on average. Its competing phases and elements may have used any of our builds. Put on one zero, their energies agreed within 0.13 meV per atom in nine of ten, but about one magnetic run in fifty ended in another state."}, "notes": ["A learned potential took the relaxation's first steps, and DFT finished it. No distortion of lower symmetry was looked for, except any that an order of spins or orbitals brings, so the crystal may be unstable against one.", "The values with spin–orbit coupling rest on a further run, with no atom moved. All the others leave it out.", "The hull is built from a list of measured and predicted phases of these elements, in the same method. Most of those were relaxed by a learned potential and then loosely by DFT, which in a few left the potential's cell as it was.", "A label such as Hg1 counts that element's sites, in the structure's order.", "Without spin–orbit coupling, a narrow gap in r²SCAN+rVV10 of a compound of Sb, Te, Hg or Tl can be too wide as well as too narrow.", "With spin–orbit coupling a gap in r²SCAN+rVV10 is usually too narrow, so it needn't be nearer the real one than the gap without."], "structure": {"cell": {"a": 6.092, "c": 12.089}, "sites": [["Hg", "2a", 0, 0, 0], ["Hg", "2c", 0, 0.5, 0.25], ["Si", "2b", 0, 0, 0.5], ["Te", "8g", 0.1933, 0.2588, 0.6315]], "relaxed_in": "r²SCAN+rVV10", "before_relaxation": {"source": "a calculated one, made by putting other elements into a structure from the Materials Project or the Crystallography Open Database and relaxing it with the learned potential PET-OMat", "space_group": "I-4", "cell": {"a": 6.211, "c": 12.339}, "sites": [["Hg", "2a", 0, 0, 0], ["Hg", "2c", 0, 0.5, 0.25], ["Si", "2b", 0, 0, 0.5], ["Te", "8g", 0.1937, 0.2564, 0.6303]]}}, "values": {"formation_energy_eV_per_atom": -0.147, "energy_above_hull_meV_per_atom": 0, "cohesive_energy_eV_per_atom": 2.48, "band_gap_eV": 0.89, "gap_is_direct": true, "least_direct_gap_eV": 0.89, "density_g_per_cm3": 6.96, "volume_Å3_per_atom": 32.05, "magnetic_order": "none", "formation_energy_with_spin_orbit_eV_per_atom": -0.153, "band_gap_with_spin_orbit_eV": 0.64, "least_direct_gap_with_spin_orbit_eV": 0.64, "dimensions_of_bonding": 3, "is_polar": false, "nearest_neighbours_Å": {"Si–Te": 2.53, "Hg–Te": 2.83}, "neighbours": {"Hg1": "4 Te at 2.86 Å [HgTe₄ tetrahedron]", "Hg2": "4 Te at 2.83 Å [HgTe₄ tetrahedron, angles 105 to 119°]", "Si": "4 Te at 2.53 Å [SiTe₄ tetrahedron, angles 102 to 113°]", "Te": "1 Si at 2.53 Å and 2 Hg at 2.83 and 2.86 Å"}, "lowest_mixture_of_other_formulas": [{"formula": "HgTe", "space_group": "F-43m", "share_of_atoms": 0.571, "formation_energy_eV_per_atom": -0.161, "structure_is_from": "the Materials Project"}, {"formula": "SiTe2", "space_group": "P2_1/c", "share_of_atoms": 0.429, "formation_energy_eV_per_atom": -0.082, "structure_is_by_analogy": true}], "energy_above_that_mixture_meV_per_atom": -20}, "notes_on_the_results": {"notes": ["Through its 4 Te, each Hg shares corners with 4 Hg (Hg–Te–Hg 98°) and 4 Si. Through its 4 Te, Si shares corners with 8 Hg.", "The formation energy is relative to solid Hg, diamond Si and trigonal Te.", "Another structure of this formula, one from OQMD in space group I-42m, lies 19 meV per atom above the crystal.", "The relaxed crystal is itself among the listed phases, one built by analogy with a form of Hg₂GeSe₄.", "No moments survive from a start with parallel spins.", "The band gap is direct, at Γ."]}, "run_times": {"relaxation_and_ground_state": ["r²SCAN+rVV10 single point, 4 runs (7 atoms): from 5 s (4×4×4 k-mesh) to 17 s (200 k-points) on 4 vCPUs, summing to 52 s.", "r²SCAN+rVV10 relaxation (7 atoms, 75 k-points, 7 steps): 23 s on 4 vCPUs (Intel Xeon Platinum 8488C).", "r²SCAN+rVV10 single point with band energies (7 atoms, 5×5×5 k-mesh, bands at 97 k-points): 6 s on 16 vCPUs (AMD EPYC).", "r²SCAN+rVV10 single point with band energies (7 atoms, 5×5×5 k-mesh, bands at 3 k-points): 12 s on 4 vCPUs (Intel Xeon Platinum 8488C).", "r²SCAN+rVV10+SOC single point with band energies (7 atoms, 4×4×4 k-mesh, bands at 8 k-points): 19 s on 4 vCPUs (AMD EPYC 9R45).", "r²SCAN+rVV10+SOC single point with band energies (7 atoms, 4×4×4 k-mesh, with a search for the band edges over many further k-points): 9 s on 16 vCPUs (AMD EPYC).", "Together these used 11 vCPU-minutes."]}}